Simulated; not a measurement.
{"formula": "Cr8Rh", "space_group": "I4/mmm", "property": "magnetic ground state among collinear orders", "method": {"name": "r²SCAN", "program": "dft", "known_error": "On metals of V to Ni other than oxides and halides in our tests, it told rightly whether a magnet has a net moment or is an antiferromagnet in 82 of 96, made strong magnets' net moments 14% too large on average, and gave moments to 13 of 22 that have no magnetic order. Its competing phases and elements may have used any of our builds. Put on one zero, their energies agreed within 0.13 meV per atom in nine of ten, but about one magnetic run in fifty ended in another state."}, "notes": ["The moments are spins alone, and a site's is that within a sphere whose radius is about 0.4 of its atom's shortest bond.", "A label such as Cr1 counts that element's sites, in the structure's order.", "r²SCAN puts the magnetic metals Cr, Fe and Co too low in energy beside many of their compounds, so one that has been made can seem unstable, most of all where that element is among its competing phases.", "Plain r²SCAN's moments in the antiferromagnetic metals that we tested were about right where the measured ones are large, but 1 to 2 μB too high where those are about 2 μB or less. Plain r²SCAN also gives moments, small or large, to many metals that have no magnetic order.", "r²SCAN's large moments on Cr made several metals' volumes over 5% too large in our tests."], "caution": "Some of these results are doubtful; see the notes after them.", "structure": {"cell": {"a": 8.921, "c": 2.986}, "sites": [["Cr", "8h", 0.3302, 0.3302, 0], ["Cr", "8i", 0.3324, 0, 0], ["Rh", "2a", 0, 0, 0]], "relaxed_in": "r²SCAN", "starting_structure": "a calculated one from the Alexandria database"}, "values": {"magnetic_order": "antiferromagnetic", "kind_of_order_is_decided_in_this_method": true, "net_moment_μB_per_formula_unit": 0.0, "site_moments_μB": {"Cr1": [2.54, -2.54], "Cr2": [2.61, -2.61], "Rh": [0.32, -0.32]}, "list_of_orders": [{"order": "the ground state's order (spins opposed in all of the Cr1–Cr1 pairs at 2.51 Å and all of the Cr1–Cr2 pairs at 2.57 Å)", "energy_meV_per_magnetic_atom": -483}, {"order": "spins opposed in none of the Cr1–Cr1 pairs at 2.51 Å and all of the Cr1–Cr2 pairs at 2.57 Å", "energy_meV_per_magnetic_atom": -89}, {"order": "spins opposed in none of the Cr1–Cr1 pairs at 2.51 Å and half of the Cr1–Cr2 pairs at 2.57 Å (1.6 to 2.2 μB on Cr)", "energy_meV_per_magnetic_atom": -75}, {"order": "no moments", "energy_meV_per_magnetic_atom": 0}]}, "ground_state": {"method": "r²SCAN", "program": "dft", "energy_above_hull_meV_per_atom": 54}, "notes_on_the_results": {"notes": ["By their coarse meshes of k-points, the list's energies can be several meV off.", "Spins are opposed in all of the Cr1–Cr1 pairs at 2.51 Å and in all of the Cr1–Cr2 pairs at 2.57 Å. The spins form alternating (001) layers, 1.5 Å apart.", "This is the lowest state found from 45 collinear starts. The list's distances and energies, per Cr, are from rougher runs with fewer k-points, on one structure close to the final one. With the two compared states relaxed and with the full k-points, this state lies 301 meV per Cr below the state without moments. The list leaves out further states, from −3.8 up."]}}